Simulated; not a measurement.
{"formula": "TaW4Mo", "space_group": "P2_1/m", "property": "orbital make-up of the electronic states", "method": {"name": "r²SCAN, with Löwdin's projections of the states", "program": "our DFT code", "known_error": "In our tests on 61 crystals, our DFT code and VASP agreed within 0.05 eV on a centre and 1 point on a share nine times in ten, but another choice of orbitals often changes a share by 10 to 60% of itself, and typically moves a centre by 0.1 eV, or by 0.3 for an early metal's d and 0.7 for a metal's p."}, "notes": ["Our DFT code projects the states on free atoms' orbitals, made orthogonal by Löwdin's method, and our own script averages over energy, so counts and shares are approximate.", "A shell's centre is the mean energy of the middle 80% of its filled states, over all its element's atoms, and its marks are the means around their 10% and 90% points. Its count includes its share of the bonds, so a formally empty shell has one too.", "Energies are from the Fermi level, and states are counted down to −17 eV. A shell may have gaps between its marks, so its centre is a mean and needn't be a level. Weight in a distant band can pull a mark far out, and the centre too.", "Densities of states are of both spins, and are converged to about 5%, except beside narrow peaks and in dips. Those at the Fermi level are averaged over about 0.1 eV, so beside a steep edge they take in its tail.", "The rest of the states lies in shells that aren't named, such as most elements' outer s, or in no orbital, as between the atoms. Most metals' empty p shells aren't projected on, so their neighbours' counts and shares take in part of that weight.", "These states are calculated without spin–orbit coupling, which would split Ta 5d and W 5d."], "structure": {"cell": {"a": 5.51, "b": 4.506, "c": 7.804, "beta": 90}, "sites": [["Ta", "2e", 0.1675, 0.25, 0.0826], ["W", "2e", 0.3354, 0.25, 0.4194], ["W", "2e", 0.4995, 0.25, 0.7493], ["W", "2e", 0.8341, 0.25, 0.4165], ["W", "2e", 0.9981, 0.25, 0.7439], ["Mo", "2e", 0.6668, 0.25, 0.086]], "relaxed_in": "r²SCAN", "starting_structure": "a calculated one from the Alexandria database"}, "values": {"filled_shells": {"Ta 5d": {"electrons_per_atom": 3.9, "centre_eV": -2.58, "lower_mark_eV": -4.8, "upper_mark_eV": -0.9}, "W 5d": {"electrons_per_atom": 4.9, "centre_eV": -2.93, "lower_mark_eV": -5.1, "upper_mark_eV": -1.1}, "Mo 4d": {"electrons_per_atom": 5.3, "centre_eV": -2.62, "lower_mark_eV": -4.8, "upper_mark_eV": -1.0}}, "states_at_the_fermi_level_per_eV_per_atom": 0.35, "mean_states_per_eV_per_atom_in_ranges_from_the_fermi_level": {"−1.5 to 0 eV": 0.72, "−0.3 to 0 eV": 0.34, "0 to 0.3 eV": 0.38, "0 to 1.5 eV": 0.54}, "shares_at_the_fermi_level_percent": {"W 5d": 53, "Mo 4d": 16, "Ta 5d": 11, "the rest": 20}, "states_at_the_fermi_level_per_eV_per_atom_of_its_element": {"Ta 5d": 0.23, "W 5d": 0.28, "Mo 4d": 0.34}}, "ground_state": {"method": "r²SCAN", "program": "our DFT code", "energy_above_hull_meV_per_atom": 2, "magnetic_order": "none"}, "notes_on_the_results": {"notes": ["Within 1.5 eV of the Fermi level the density of states, per eV and atom and averaged over about 0.1 eV, is highest (1.54) at the lower end of that range. Within 1.5 eV of the Fermi level it is lowest (0.34) at −0.15 eV."]}, "run_times": {"this_property": ["Our DFT code, r²SCAN single point with density of states (12 atoms, 280 k-points, 1,620-point k-mesh for the density of states): 55 s on 16 vCPUs (AMD EPYC)."]}}